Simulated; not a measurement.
{"formula": "La4Sn2P", "space_group": "C2/m", "property": "magnetic ground state among collinear orders", "method": {"name": "r²SCAN", "program": "dft", "known_error": "On metals with no moment on V to Ni or in an f shell in our tests, it told rightly whether a magnet has a net moment or is an antiferromagnet in 4 of 7, gave moments to 7 of 18 that have no magnetic order, and made weak magnets' moments several times too large. Its competing phases and elements may have used any of our builds. Put on one zero, their energies agreed within 0.13 meV per atom in nine of ten, but about one magnetic run in fifty ended in another state."}, "notes": ["The moments are spins alone, and a site's is that within a sphere whose radius is about 0.4 of its atom's shortest bond.", "A label such as La1 counts that element's sites, in the structure's order.", "The values with spin–orbit coupling rest on a further run, with no atom moved and the spins started along c. All the others leave it out.", "The polarisation is averaged over about 0.1 eV.", "r²SCAN can give a metal moments that are too large, or that the real one lacks, and can choose the wrong order."], "caution": "Some of these results are doubtful; see the notes after them.", "structure": {"cell": {"a": 12.403, "b": 4.654, "c": 9.165, "beta": 122.4}, "sites": [["La", "4i", 0.0887, 0, 0.3678], ["La", "4i", 0.329, 0, 0.9256], ["Sn", "4i", 0.3712, 0, 0.3384], ["P", "2a", 0, 0, 0]], "relaxed_in": "r²SCAN", "starting_structure": "a calculated one from the Alexandria database"}, "values": {"magnetic_order": "ferromagnetic", "kind_of_order_is_decided_in_this_method": false, "net_moment_μB_per_formula_unit": 1.46, "magnetisation_T": 0.076, "site_moments_μB": {"La1": 0.14, "La2": 0.06}, "spin_polarisation_at_fermi_level_percent": 1, "with_spin_orbit": {"net_spin_moment_μB_per_formula_unit": 1.58}, "without_it_on_the_same_k_points": {"net_spin_moment_μB_per_formula_unit": 1.59}, "list_of_orders": [{"order": "parallel spins", "energy_meV_per_magnetic_atom": 0}, {"order": "no moments", "energy_meV_per_magnetic_atom": 49}]}, "ground_state": {"method": "r²SCAN", "program": "dft", "energy_above_hull_meV_per_atom": 74}, "notes_on_the_results": {"notes": ["By their coarse meshes of k-points, the list's energies can be several meV off.", "The magnetic order is undecided, since a rougher run with opposed spins, which are slight within the atomic spheres, ended near or below parallel spins and wasn't followed up. The values are for the lowest of the other states.", "No state is clearly lower than this one, of those found from seven collinear starts. The list's distances and energies, per magnetic atom, are from rougher runs with fewer k-points, on the structure relaxed from parallel spins. With the two compared states relaxed and with the full k-points, the best other state lies 29 meV per magnetic atom higher. Most of the moment lies outside the spheres of the atoms that count as magnetic, so these energies aren't couplings between those atoms' spins. One rougher run, whose opposed spins are slight within the atomic spheres, ended 3.5 meV per magnetic atom above parallel spins, and isn't counted among the other states. So parallel spins may lead by less or not at all. The atoms that count as magnetic here are half of the La."]}}